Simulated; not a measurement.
{"formula": "Sc6IrPd5", "space_group": "Cmmm", "property": "plasma frequency and Fermi velocity", "method": {"name": "r²SCAN", "program": "The DFT code and BoltzTraP2 26.3.1", "known_error": "In our tests on 28 metals, its plasma frequencies missed the measured ones by 13% in the median and were mostly too high, most of all in the magnets Fe and FeSn, at 1.7 and 2.6 times the measured."}, "notes": ["BoltzTraP2 interpolated the bands from 1134 irreducible k-points. The sums over the Fermi surface are at 300 K, without spin–orbit coupling. The plasma frequency is Drude's, unscreened. All electrons are taken to have one mean free path λ, which isn't calculated. Correlations that make electrons heavier are left out."], "structure": {"cell": {"a": 4.638, "b": 13.912, "c": 6.561}, "sites": [["Sc", "4k", 0, 0, 0.244], ["Sc", "8n", 0, 0.3362, 0.2475], ["Ir", "2b", 0.5, 0, 0], ["Pd", "2c", 0.5, 0, 0.5], ["Pd", "4i", 0, 0.1689, 0], ["Pd", "4j", 0, 0.1672, 0.5]], "relaxed_in": "r²SCAN", "starting_structure": "a calculated one from the Alexandria database"}, "values": {"plasma_frequency_eV": 5.53, "rms_fermi_velocity_1e5_m_per_s": 6.03, "resistivity_times_mean_free_path_1e-16_ohm_m2": 9.94, "lowest_plasma_frequency_eV": 5.37, "highest_plasma_frequency_eV": 5.66, "resistivity_times_mean_free_path_along_best_axis_1e-16_ohm_m2": 9.29, "resistivity_times_mean_free_path_along_worst_axis_1e-16_ohm_m2": 10.7}, "ground_state": {"method": "r²SCAN", "program": "dft", "energy_above_hull_meV_per_atom": 0, "magnetic_order": "none"}, "notes_on_the_results": {"notes": ["The plasma frequency is 5.66 eV along c, 5.57 along a and 5.37 along b, with a root mean square of 5.53. On their own k-mesh, these sums have 0.57 states per eV and atom at the Fermi level.", "The resistivity times λ is 9.29 × 10⁻¹⁶ Ω m² along c, 9.91 along a and 10.7 along b, with a harmonic mean of 9.94."]}, "run_times": {"this_property": ["r²SCAN single point with band energies, 8 runs (12 atoms, 192 k-points): from 15 s (bands at 72 k-points) to 37 s (bands at 567 k-points) on 16 vCPUs, summing to 3.2 min.", "BoltzTraP2, band interpolation and Boltzmann transport, 4 runs (12 atoms, 8 bands): from 6 s (72 irreducible k-points) to 10 s (1,134 irreducible k-points) on 4 vCPUs (Intel Xeon), summing to 29 s.", "Together these used 53 vCPU-minutes."]}}